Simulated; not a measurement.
{"formula": "K3NaSn3Se8", "space_group": "P4/nbm", "property": "relaxed structure and ground state", "method": {"name": "PBEsol", "program": "VASP 6.6.1", "in_general": "The crystal is relaxed with density functional theory in VASP, a plane-wave PAW code, using PBEsol, a GGA functional, with spin. DFT starts from a learned potential's guess (PET-MAD or PET-OMat) where that lies near the starting structure, and from the starting structure too where the guess goes far. A few collinear magnetic orders are tried wherever a moment survives, and the relaxation keeps the starting symmetry unless such an order lowers it. All this is at 0 K, for perfectly ordered crystals, without zero-point energy, spin–orbit coupling, a Hubbard U or long-range dispersion forces. VASP gives the energies, forces and stresses, and our own optimiser moves the atoms and the cell, with the stress corrected for the finite cutoff."}, "structure": {"origin_choice": 2, "cell": {"a": 8.089, "c": 13.69}, "sites": [["K", "2a", 0.25, 0.25, 0], ["K", "4g", 0.25, 0.25, 0.2757], ["Na", "2c", 0.75, 0.25, 0], ["Sn", "2d", 0.75, 0.25, 0.5], ["Sn", "4h", 0.75, 0.25, 0.245], ["Se", "8m", 0.065, 0.935, 0.1465], ["Se", "8m", 0.0826, 0.9174, 0.6239]], "relaxed_in": "PBEsol", "starting_structure": "a measured one from the Crystallography Open Database", "before_relaxation": {"space_group": "P4/nbm", "origin_choice": 2, "cell": {"a": 8.121, "c": 13.672}, "sites": [["K", "2a", 0.25, 0.25, 0], ["K", "4g", 0.25, 0.25, 0.2773], ["Na", "2c", 0.75, 0.25, 0], ["Sn", "2d", 0.75, 0.25, 0.5], ["Sn", "4h", 0.75, 0.25, 0.2458], ["Se", "8m", 0.0689, 0.9311, 0.1473], ["Se", "8m", 0.0858, 0.9142, 0.622]]}}, "values": {"volume_Å3_per_atom": 29.86, "density_g_per_cm3": 4.18, "formation_energy_eV_per_atom": -0.75, "band_gap_eV": 1.43, "least_direct_gap_eV": 1.43, "magnetic_order": "none"}, "measured": ["Measured at an unlisted temperature: a = 8.121 Å and c = 13.672 Å (Chen et al., Acta Crystallographica C, 2000; COD 2011406). The relaxed volume is 0.7% smaller. In the measured cell, the relaxed fractional coordinates put every atom within 0.05 Å of its measured place."], "notes_on_the_results": {"notes": ["Relaxed K₃NaSn₃Se₈: space group P4/nbm, 30 atoms in the primitive cell, 29.86 Å³ per atom, 4.18 g/cm³", "Neighbours: K1 has 8 Se at 3.57 Å. K2 has 8 Se (4 at 3.31 and 4 at 3.44 Å). Na has 4 Se at 2.91 Å [NaSe₄ tetrahedron, angles 93 to 118°]. Sn1 and Sn2 have 4 Se at 2.51 to 2.62 Å [SnSe₄ tetrahedron, angles 94 to 116°]. Se1 has 1 Sn at 2.51 Å, 1 Na at 2.91 Å and 4 K (2 at 3.44 and 2 at 3.57 Å). Se2 has 2 Sn at 2.56 and 2.62 Å (85° apart) and 2 K at 3.31 Å. The shortest Na–Sn distance is 3.35 Å, Sn–Sn 3.49 Å and K–K 3.77 Å.", "Formation energy: −0.750 eV per atom, from bcc K (space group Im-3m), bcc Na (space group Im-3m), white Sn (space group I4_1/amd; PBEsol puts this form 30 meV per atom lower than grey Sn) and trigonal Se (space group P3_121).", "Magnetism: no moments survive from a start with parallel spins.", "Band gap (PBEsol): 1.43 eV, direct, at Γ."]}, "run_times": {"this_calculation": ["The learned potential PET-MAD, first guess at the structure, which DFT may not use (30 atoms): 18 s on 4 vCPUs (AMD EPYC).", "VASP, PBEsol single point, 2 runs (30 atoms): 2.0 min (8 k-points, spin-polarised, light settings) and 4.4 min (36 k-points) on 32 vCPUs.", "The learned potential PET-OMat, finite-difference Hessian to precondition DFT's relaxation (30 atoms): 10 s on 4 vCPUs (AMD EPYC).", "VASP, PBEsol relaxation (30 atoms, 8 k-points, 4 steps): 5.6 min on 32 vCPUs (AMD EPYC).", "VASP, PBEsol single point with band energies (30 atoms, 18 k-points, bands at 69 k-points): 23 min on 32 vCPUs (AMD EPYC).", "Together these used 19 vCPU-hours."]}}